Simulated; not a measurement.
{"formula": "Cu2CdSnS4", "space_group": "I-42m", "property": "Seebeck coefficient against doping and temperature", "of": {"carriers": "holes"}, "method": {"name": "Boltzmann equation at a constant relaxation time, on HSE06's bands with spin–orbit coupling, as our own script fitted them to its levels and r²SCAN's", "program": "The DFT code and BoltzTraP2 26.3.1", "known_error": "In our tests on 16 doped crystals with gaps under 1 eV in r²SCAN, it missed 66 measured coefficients by 20 μV/K in the median, and nine in ten by under 70."}, "notes": ["BoltzTraP2 interpolated the bands from 169 k-points that symmetry leaves distinct, and misses further points near the edges by about 3 meV.", "Each mass is that of one parabolic band with as many holes and the same conductivity or Seebeck coefficient.", "The values without an axis are for grains of all orientations side by side.", "While one sign of carrier conducts, the coefficient depends on how the relaxation time changes with energy, and not on its length. The second set of values has scattering in proportion to the density of states, which in doped crystals missed measurements by more, nearly always falling short, and sometimes had the wrong sign.", "Doping only moves the Fermi level in the static crystal's bands, which is crude at 10²¹ per cm³. Phonon drag and polarons are left out, and whether the crystal can be so doped or so heated isn't calculated.", "The remaining notes are on the crystal's structure and ground state.", "The ground state's two gaps alone don't show whether spin–orbit coupling has inverted the bands.", "r²SCAN puts Cu's and Ag's filled d levels too high, so such a compound's gap is typically 0.6 to 1.1 eV too narrow, and can close."], "caution": "Some of these results are doubtful; see the notes after them.", "structure": {"cell": {"a": 5.583, "c": 10.879}, "sites": [["Cu", "4d", 0, 0.5, 0.25], ["Cd", "2a", 0, 0, 0], ["Sn", "2b", 0, 0, 0.5], ["S", "8i", 0.2415, 0.2415, 0.3603]], "relaxed_in": "r²SCAN", "starting_structure": "a calculated one from the Materials Project"}, "values": {"net_doping_per_cm3": [1e+18, 1e+19, 1e+20, 1e+21], "seebeck_coefficient_microvolt_per_K": {"300 K": [526, 338, 185, 62], "600 K": [666, 469, 279, 115], "900 K": [711, 530, 335, 156]}, "seebeck_coefficient_with_scattering_by_density_of_states_microvolt_per_K": {"300 K": [365, 183, 82, 37], "600 K": [537, 343, 177, 68], "900 K": [264, 424, 243, 95]}, "seebeck_coefficient_by_axis_microvolt_per_K": {"a": {"300 K": [539, 348, 188, 63], "600 K": [670, 472, 282, 117], "900 K": [716, 534, 338, 160]}, "c": {"300 K": [503, 320, 180, 60], "600 K": [658, 461, 273, 111], "900 K": [700, 522, 328, 149]}}, "conductivity_over_relaxation_time_1e18_per_ohm_m_s": {"300 K": [0.038, 0.37, 3.4, 32], "600 K": [0.033, 0.33, 3.3, 31], "900 K": [0.031, 0.31, 3.1, 29]}, "conductivity_over_relaxation_time_by_axis_1e18_per_ohm_m_s": {"a": {"300 K": [0.036, 0.36, 3.4, 33], "600 K": [0.034, 0.34, 3.4, 32], "900 K": [0.033, 0.32, 3.2, 30]}, "c": {"300 K": [0.041, 0.38, 3.3, 29], "600 K": [0.032, 0.32, 3.1, 28], "900 K": [0.029, 0.29, 2.8, 26]}}, "undoped_seebeck_coefficient_microvolt_per_K": {"600 K": -577, "900 K": -361}, "undoped_seebeck_coefficient_with_scattering_by_density_of_states_microvolt_per_K": {"600 K": -896, "900 K": -591}, "undoped_seebeck_coefficient_by_axis_microvolt_per_K": {"a": {"600 K": -552, "900 K": -338}, "c": {"600 K": -622, "900 K": -403}}, "undoped_conductivity_over_relaxation_time_1e18_per_ohm_m_s": {"600 K": 0.00013, "900 K": 0.0081}, "undoped_conductivity_over_relaxation_time_by_axis_1e18_per_ohm_m_s": {"a": {"600 K": 0.00012, "900 K": 0.0078}, "c": {"600 K": 0.00014, "900 K": 0.0087}}, "undoped_carriers_of_each_sign_per_cm3": {"600 K": 680000000000000.0, "900 K": 4.9e+16}, "fermi_level_below_the_valence_band_top_eV": {"300 K": [-0.07, -0.01, 0.06, 0.21], "600 K": [-0.24, -0.12, 0.01, 0.2], "900 K": [-0.42, -0.25, -0.06, 0.17]}, "conductivity_mass_in_electron_masses": {"300 K": [0.75, 0.77, 0.83, 0.88], "600 K": [0.85, 0.85, 0.86, 0.92], "900 K": [0.91, 0.91, 0.91, 0.97]}, "seebeck_mass_in_electron_masses": {"300 K": [1.3, 1.4, 1.8, 2.1], "600 K": [1.9, 1.9, 2.0, 2.1], "900 K": [2.1, 2.1, 2.1, 2.2]}, "highest_power_factor_over_relaxation_time_1e10_W_per_m_K2_s": {"300 K": 15, "600 K": 41, "900 K": 71}, "doping_at_that_power_factor_per_cm3": {"300 K": 4e+20, "600 K": 7e+20, "900 K": 1e+21}, "seebeck_coefficient_at_that_power_factor_microvolt_per_K": {"300 K": 111, "600 K": 134, "900 K": 156}, "gap_of_these_bands_eV": 1.07}, "ground_state": {"method": "r²SCAN", "program": "dft", "energy_above_hull_meV_per_atom": 6, "magnetic_order": "none"}, "notes_on_the_results": {"notes": ["The bands are r²SCAN's, corrected by a fit to HSE06's own levels at 55 k-points. Near the edges the fit misses a point that is left out of it by about 8 meV, on average.", "The bands have a gap of 1.07 eV, against a gap of 0.26 eV in r²SCAN with spin–orbit coupling.", "Within 0.3 eV of their top, the valence bands have maxima at Γ (one valley), at Γ (one valley, 0.06 eV lower) and at Γ (one valley, with one spin, 0.09 eV lower). Where the coupling parts the spins, a valley that is named for a point may lie beside it.", "The undoped crystal's own electrons and holes change the coefficient by 10 μV/K or more up to 10¹⁸ per cm³ at 900 K, and the second set's often at heavier doping and lower temperature too. Those values hang on the gap, and on giving electrons and holes the same relaxation time.", "The undoped values hang on the gap, and the coefficient above all on the assumption that electrons and holes have the same relaxation time. At 600 and 900 K they hold only for a perfect crystal, since a real one's defects can outnumber so few carriers. At 600 K the coefficient can be tens of μV/K off, since the sums count no state over 18 kT from the Fermi level. At 300 K the gap is too wide for the sums to give them.", "The highest power factor is sought among the dopings of 10¹⁷ to 10²¹ per cm³ that give the coefficient the carriers' own sign, and leave the Fermi level within 0.5 eV of the gap. At 900 K it is still rising at one of those limits."]}, "run_times": {"this_property": ["r²SCAN+SOC single point with band energies, 6 runs (8 atoms, 147 k-points): from 13 s (bands at 10 k-points) to 47 s (bands at 75 k-points) on 16 vCPUs, summing to 3.0 min.", "r²SCAN+SOC single point with band energies, 2 runs (8 atoms, 147 k-points): 43 s (bands at 3 k-points) and 53 s (bands at 4 k-points) on 4 vCPUs (AMD EPYC).", "Gaussian-process model of a hybrid's correction to the bands, 4 runs: 1 to 2 s each on 4 vCPUs, summing to 6 s.", "HSE06+SOC single point with band energies, 3 runs (8 atoms, 3×3×3 k-mesh, light settings): from 6.1 min to 8.4 min (both of those: bands at 15 k-points) on 16 vCPUs (AMD EPYC), summing to 21 min.", "BoltzTraP2, band interpolation and Boltzmann transport (8 atoms, 10 bands, 169 irreducible k-points): 9 s on 4 vCPUs (AMD EPYC).", "BoltzTraP2, band interpolation and search for valleys (8 atoms, 10 bands, 169 irreducible k-points): 13 s on 4 vCPUs (AMD EPYC).", "Together these used 6.4 vCPU-hours."]}}